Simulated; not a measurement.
{"formula": "Cs4LaCe3S8", "space_group": "R-3m", "property": "refractive index and optical absorption", "method": {"name": "r²SCAN+rVV10 by independent particles, moved to HSE06's gap, without excitons, local fields, phonons or spin–orbit coupling", "program": "dft", "known_error": "We have no test on magnets, and in our tests on 54 other crystals with direct gaps over 1.2 eV, it missed the refractive index measured below the gap by 3% on average."}, "notes": ["Spin–orbit coupling, which is left out, splits a partly filled f shell, and may change the gap and this spectrum markedly.", "The onsets share the error of HSE06's gap. We have no test on such magnets, and in our tests on 44 magnetic insulators of 3d metals HSE06 missed the measured gap by 0.7 eV on average.", "The remaining notes are on the crystal's structure and ground state.", "r²SCAN leaves the 4f electron of trivalent Ce at the Fermi level, which can make an insulator a metal. A partly filled 4f shell has several states in r²SCAN, and a calculation can end in one that is up to 0.1 eV per atom above the lowest.", "Beside the open 4f shell of trivalent Ce, Eu or Yb, the gap in r²SCAN+rVV10 usually opens at the 4f levels, and was 4 to 8 times too narrow in our tests on five oxides.", "r²SCAN+rVV10 can choose the wrong magnetic order, or give one to a crystal that really has none."], "caution": "Some of these results are doubtful; see the notes after them.", "structure": {"cell": {"a": 8.542, "c": 24.077}, "sites": [["Cs", "3a", 0, 0, 0], ["Cs", "9e", 0.5, 0, 0], ["La", "3b", 0, 0, 0.5], ["Ce", "9d", 0.5, 0, 0.5], ["S", "6c", 0, 0, 0.2291], ["S", "18h", 0.1654, 0.8346, 0.1039]], "relaxed_in": "r²SCAN+rVV10", "starting_structure": "a calculated one from the Alexandria database"}, "values": {"refractive_index_at_long_wavelengths": 2.0, "electronic_permittivity": 4.02, "refractive_index_at_589_nm": 2.06, "refractive_index_at_589_nm_by_polarisation": {"across c": 2.09, "along c": 2.01}, "birefringence_at_long_wavelengths": 0.068, "birefringence_at_589_nm": 0.08, "abbe_number": 23, "onset_of_direct_absorption_at_1_per_μm_eV": 2.97, "onset_above_band_gap_eV": 0.11, "onset_of_direct_absorption_at_10_per_μm_eV": 5.24, "direct_absorption_at_589_nm_per_μm": 0, "efficiency_of_an_ideal_solar_cell_0.5_μm_thick_by_direct_absorption_percent": 4.3}, "ground_state": {"method": "r²SCAN+rVV10", "program": "dft", "energy_above_hull_meV_per_atom": 3, "magnetic_order": "ferromagnetic", "kind_of_order_is_decided_in_this_method": false}, "notes_on_the_results": {"notes": ["Every transition is moved up by 2.18 eV, which makes the least direct gap 2.86 eV, as in HSE06. That is also its band gap. The calculated cell is nearly 4 copies of a smaller one, whose bands it folds together, so the least direct gap here may be an indirect gap of that smaller cell.", "The transition across r²SCAN+rVV10's least direct gap, at Γ in this cell's folded zone, is weak: its Kane energy 2|p|²/m is 0.03 eV, as a mean over polarisations (0.04 across c and 0.02 along c). Several states lie at each end, and the Kane energy is summed over those at one end. The first transition at that point whose mean Kane energy is 1 eV or more lies 2.26 eV higher.", "Some polarisation reaches 1 per μm at 2.95 eV, and at 3.08 eV all of them do, a spread of 0.13 eV. By axis, it is first reached at 2.95 eV across c and 3.08 eV along c.", "Up to 10 eV, the mean ε₂, smoothed by 0.1 eV, has peaks of 0.30 at 3.2 eV, 4.7 at 6.4 eV and 8.5 at 9.4 eV.", "Sunlight (AM1.5G) offers 2.7 mA/cm² above the band gap of 2.86 eV, of which a film 500 nm thick on a mirror, with no reflection at its front, absorbs 1.8. With only the radiative loss of a perfect absorber with that gap, a film's efficiency would be 4.3%. That is as uncertain as the absorption near the edge.", "The shift exceeds the gap that it corrects, so the strength of the absorption near the edge is uncertain. Where that absorption is strong, the index is uncertain too, even at long wavelengths. In a magnet one shift for all transitions is crude, and those within an ion's own shell, which colour many such crystals, are missing. r²SCAN+rVV10 misplaces the f levels of La and Ce, so the transitions from or to them are unreliable.", "The remaining notes are on the crystal's structure and ground state.", "The magnetic order is undecided, since the lowest states are too close to rank with confidence."]}, "run_times": {"this_property": ["HSE06 single point with band energies (16 atoms, 16 k-points, bands at 2 k-points, spin-polarised): 7.0 min on 16 vCPUs (Intel Xeon).", "r²SCAN+rVV10 single point with independent-particle optics, 2 runs (16 atoms, 108 k-points, spin-polarised): 1.8 min (1 k-point for the optics, 74 empty bands) and 26 min (136 empty bands, k·p interpolation between the k-points) on 16 vCPUs (Intel Xeon).", "Together these used 9.2 vCPU-hours."]}}